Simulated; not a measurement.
{"formula": "PdAsTe4", "space_group": "P2/m", "property": "optical response and colour of a metal", "method": {"name": "r²SCAN+rVV10", "program": "dft", "known_error": "In our tests on 21 metals, its reflectance near 633 nm missed the measured one by 4 percentage points in the median, but by 19 to 28 in copper, TiN and AuAl₂, and in an earlier test by 38 in VN."}, "notes": ["The spectrum is that of independent particles, without local fields or spin–orbit coupling. The free electrons' damping isn't calculated, but taken as 0.1 eV. The transitions between bands are smeared by 0.1 eV, and their lifetimes, which would smooth peaks and dips, are left out.", "A reflectance is a flat surface's at normal incidence, and the colour is that of its mirror reflection in daylight. They and ε are means over polarisations. The film is free-standing and has that mean ε, and the sunlight is AM1.5G. The sphere is far smaller than the wavelength, and a value for a range is a mean over photon energy. The dip is the lowest clear local minimum from 390 to 750 nm, and its place is only rough.", "Local fields would change ε most for light polarised perpendicular to its layers.", "The lowest plasmon is taken as the first energy at which ε₁ rises through zero with an ε₂ under 2, or under 5 if that zero is sharp. The strongest peak of energy loss can lie far higher. Over 8 eV ε₁ often grazes zero, so the plasmon can be many eV wide, and another zero could have counted. Its energy hasn't been tested against measurement."], "values": {"unscreened_plasma_energy_of_free_electrons_eV": 3.45, "least_unscreened_plasma_energy_over_polarisations_eV": 3.18, "polarisation_of_plasmon_and_onset": "in the direction in which the crystal conducts best", "lowest_plasmon_eV": 17.86, "interband_onset_eV": null, "reflectance_percent": {"450 nm": 56, "550 nm": 56, "633 nm": 58, "650 nm": 59}, "permittivity_at_633_nm": {"ε1": -1.3, "ε2": 25}, "dip_in_reflectance": {"wavelength_nm": 520, "reflectance_percent": 55}, "interband_ε2": {"0.5 eV": 50, "0.75 eV": 45, "1 eV": 32, "1.25 eV": 30, "1.5 eV": 30, "2 eV": 24, "3 eV": 20, "5 eV": 3.8}, "plasmonic_quality_−ε1/ε2_at_633_nm": 0.05, "colour_CIELAB": {"L*": 80, "a*": 2, "b*": 0, "C*": 2}, "sunlight_absorbed_by_an_opaque_piece_percent": 41, "daylight_through_a_10_nm_film_percent": 20, "width_of_hyperbolic_range_eV": 0.0, "absorption_of_a_small_sphere_in_water_um2_per_um3": {"400 to 700 nm": 12, "700 to 1350 nm": 4.0}, "mean_interband_ε2_from_800_to_2500_nm": 36}, "structure": {"cell": {"a": 6.511, "b": 3.948, "c": 6.708, "beta": 110.75}, "sites": [["Pd", "1a", 0, 0, 0], ["As", "1f", 0, 0.5, 0.5], ["Te", "2m", 0.2715, 0, 0.7729], ["Te", "2n", 0.2526, 0.5, 0.2379]], "relaxed_in": "r²SCAN+rVV10", "starting_structure": "a calculated one from the Alexandria database"}, "ground_state": {"method": "r²SCAN+rVV10", "program": "dft", "energy_above_hull_meV_per_atom": 80, "magnetic_order": "none"}, "notes_on_the_results": {"notes": ["The free electrons' plasma energy is 3.45 eV (3.8 at 32° from a, 3.3 at 11° from c and 3.2 along b). The plasmon is given for light polarised in the direction in which the crystal conducts best. That polarisation's ε₁ first rises through zero at 0.57 eV, but with an ε₂ of 79 that is too damped to count as a plasmon. The lowest zero that is sharp, or has little loss, is the plasmon at 17.86 eV.", "Up to 8 eV, the mean ε₂ of the transitions between bands has a local peak of 4.7 at 7.1 eV. For light polarised in the direction in which the crystal conducts best, the ε₂ of the transitions between bands is already over 1 at 0.3 eV, the lowest energy that is looked at, so no onset is given. A clear window, in which it stays under 1 just above the plasmon, is looked for only where the plasmon lies under 5 eV.", "At 633 nm, by axis, ε is −7.6 + 26i nearly perpendicular to the bc plane, 0.52 + 21i along b and 3.0 + 28i at 6° from c. Depending on the polarisation, the reflectance runs from 54 to 62%, a contrast of 8 points.", "The absorption of a small sphere of it in water has no strong, clear peak between 0.5 and 5 eV, but rises to 134 μm² per μm³ by 5 eV. The sphere's plasmon needs ε₁ near −3.5 and a small ε₂.", "From 0.49 eV to 2.80 eV, ε₁ is negative for one polarisation and positive for another, and that is the widest of several such stretches. But to count as hyperbolic it has to be larger in size than ε₂ in both, and no such range is 0.05 eV wide. Within that stretch it comes nearest at 1.08 eV, where ε is −15 + 43i at 38° from a and 14 + 25i along b."]}, "run_times": {"this_property": ["r²SCAN+rVV10 single point with independent-particle optics (6 atoms, 378 k-points, 99 bands, k·p interpolation between the k-points): 2.0 min on 4 vCPUs (AMD EPYC)."]}}